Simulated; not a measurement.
{"formula": "C4H2KN3O", "space_group": "P2_1/c", "property": "orbital make-up of the electronic states", "method": {"name": "r²SCAN+rVV10, with Löwdin's projections of the states", "program": "our DFT code", "known_error": "In our tests on 61 crystals, our DFT code and VASP agreed within 0.05 eV on a centre and 1 point on a share nine times in ten, but another choice of orbitals often changes a share by 10 to 60% of itself, and typically moves a centre by 0.1 eV, or by 0.3 for an early metal's d and 0.7 for a metal's p."}, "notes": ["Our DFT code projects the states on free atoms' orbitals, made orthogonal by Löwdin's method, and our own script averages over energy, so counts and shares are approximate.", "A shell's centre is the mean energy of the middle 80% of its filled states, over all its element's atoms, and its marks are the means around their 10% and 90% points. Its count includes its share of the bonds, so a formally empty shell has one too.", "Energies are from the valence-band top, and states are counted down to −12 eV, or −17 for K 3p. A shell may have gaps between its marks, so its centre is a mean and needn't be a level. Weight in a distant band can pull a mark far out, and the centre too.", "The shares of the highest filled and the lowest empty state are means over any states that are degenerate with them. Those within 0.3 eV can differ, since a flatter band nearby can outweigh that state.", "The rest of the states lies in shells that aren't named, such as most elements' outer s, or in no orbital, as between the atoms. Most metals' empty p shells aren't projected on, so their neighbours' counts and shares take in part of that weight.", "The remaining notes are on the crystal's structure and ground state.", "The gap in r²SCAN+rVV10 is typically 20 to 30% too narrow, by our tests."], "caution": "Some of these results are doubtful; see the notes after them.", "values": {"filled_shells": {"K 3p": {"electrons_per_atom": 6.0, "centre_eV": -11.95, "lower_mark_eV": -12.1, "upper_mark_eV": -11.8}, "C 2p": {"electrons_per_atom": 2.4, "centre_eV": -5.52, "lower_mark_eV": -10.0, "upper_mark_eV": -1.6}, "O 2p": {"electrons_per_atom": 4.8, "centre_eV": -3.21, "lower_mark_eV": -6.9, "upper_mark_eV": -1.3}, "N 2p": {"electrons_per_atom": 3.8, "centre_eV": -4.06, "lower_mark_eV": -8.5, "upper_mark_eV": -0.9}, "H 1s": {"electrons_per_atom": 0.5, "centre_eV": -8.05, "lower_mark_eV": -10.6, "upper_mark_eV": -5.3}}, "shares_within_0.3_eV_of_the_valence_band_top_percent": {"N 2p": 49, "C 2p": 44, "O 2p": 5, "the rest": 2}, "shares_within_0.3_eV_of_the_conduction_band_bottom_percent": {"C 2p": 45, "N 2p": 41, "O 2p": 1, "H 1s": 1, "the rest": 12}, "shares_of_the_highest_filled_state_percent": {"N 2p": 47, "C 2p": 45, "O 2p": 6, "the rest": 2}, "shares_of_the_lowest_empty_state_percent": {"C 2p": 45, "N 2p": 42, "O 2p": 1, "the rest": 13}}, "structure": {"cell": {"a": 8.175, "b": 3.748, "c": 19.017, "beta": 94.06}, "sites": [["K", "4e", 0.153, 0.1825, 0.0962], ["C", "4e", 0.167, 0.229, 0.325], ["C", "4e", 0.2432, 0.5616, 0.9365], ["C", "4e", 0.2938, 0.0992, 0.3757], ["C", "4e", 0.4592, 0.1428, 0.3656], ["O", "4e", 0.0183, 0.1936, 0.3365], ["N", "4e", 0.1932, 0.6939, 0.9861], ["N", "4e", 0.2111, 0.117, 0.7655], ["N", "4e", 0.4038, 0.6873, 0.1459], ["H", "4e", 0.124, -0.0146, 0.7342], ["H", "4e", 0.3293, 0.0621, 0.758]], "relaxed_in": "r²SCAN+rVV10", "starting_structure": "a measured one from the Crystallography Open Database"}, "ground_state": {"method": "r²SCAN+rVV10", "program": "our DFT code", "energy_above_hull_meV_per_atom": 193, "magnetic_order": "none"}, "notes_on_the_results": {"notes": ["What a shell has below the lowest energy that is counted, as in the 2s bands of N, O and F, is left out, so its count can be short. That limit may run through a band here, so the marks and centres of H 1s may depend on it.", "The highest energy at which K 3p holds most of the states is −11.76 eV, and the next band begins 0.95 eV above that."]}, "run_times": {"this_property": ["Our DFT code, r²SCAN+rVV10 single point with density of states (44 atoms, 63 k-points, 315-point k-mesh for the density of states): 59 s on 16 vCPUs (AMD EPYC)."]}}